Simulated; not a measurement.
{"formula": "Cd", "space_group": "P6_3/mmc", "property": "the elastic constants, and the bulk, shear and Young's moduli", "method": {"name": "small strains, starting from the crystal as relaxed in RPBE", "program": "our DFT code", "run_in": "RPBE", "as_run": ["Our DFT code strained the relaxed crystal, in RPBE."], "by_quantity": ["bulk modulus: RPBE, Hill's mean"], "in_general": "The cell is strained slightly along each independent direction, its atoms are relaxed, and the elastic constants are read from the stresses, in the ground state's own method and magnetic order. The moduli are Hill's means for a dense polycrystal at 0 K. They say how a perfect crystal gives at first, and nothing of when it yields or breaks. Our DFT code, VASP or ABINIT gives the forces and stresses, and our own scripts fit the constants to them. Outside our DFT code they also relax the atoms, and they correct VASP's stress for its cutoff."}, "notes": ["Our DFT code strained the relaxed crystal, in RPBE."], "values": {"bulk_modulus_in_GPa": 31, "shear_modulus_in_GPa": 9, "Young's_modulus_in_GPa": 24}, "structure": {"cell": {"a": 3.087, "c": 5.895}, "sites": [["Cd", "2c", "1/3", "2/3", 0.25]], "relaxed_in": "RPBE", "starting_structure": "a measured one from the Crystallography Open Database"}, "notes_on_the_results": {"notes": ["Elastic constants in GPa (atoms relaxed under strains of about 2%, x along a and y in the plane of a and b): C₁₁ = 54.8, C₁₂ = 35.8, C₁₃ = 23.4, C₃₃ = 29.8, C₄₄ = 7.7.", "A polycrystal, by Hill's mean: bulk modulus 31.1 GPa, shear modulus 8.6 GPa, Young's modulus 23.5 GPa, Poisson's ratio 0.37."]}, "run_times": {"this_calculation": ["Our DFT code, RPBE relaxation in a fixed cell for the elastic constants, 2 runs (2 atoms, 9,464 k-points, 1 step): 4 s each on 4 vCPUs (AMD EPYC).", "Our DFT code, RPBE relaxation in a fixed cell for the elastic constants, 2 runs (2 atoms, 9,464 k-points): 22 s (4 steps) and 46 s (5 steps) on 16 vCPUs (AMD EPYC).", "Together these used 19 vCPU-minutes."]}}